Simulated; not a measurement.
{"title": "A matched pair for the selective deposition of Mo: Mo(cht)(CO)₃, with SiMe₂(NMe₂)₂ as the inhibitor, on Mo(110) and on SiO₂", "precursor": "Mo(cht)(CO)₃ [tricarbonyl(cycloheptatriene)molybdenum]", "inhibitor": "SiMe₂(NMe₂)₂ [bis(dimethylamino)dimethylsilane]", "co-reactant": "H₂ [hydrogen]", "series": ["Selective deposition: each precursor, after SiMe₂(NMe₂)₂ [bis(dimethylamino)dimethylsilane], on two surfaces. The first is bare Mo(110), and the second is amorphous SiO₂ with 4.1 OH per nm²", "Selective deposition: Mo(cht)(CO)₃ [tricarbonyl(cycloheptatriene)molybdenum], after each inhibitor, on two surfaces. The first is bare Mo(110), and the second is amorphous SiO₂ with 4.1 OH per nm²"], "method": "Plane-wave PAW DFT, on periodic slabs. Learned potentials quenched any glass and proposed the poses and paths, and r²SCAN+rVV10 refined the lowest, so it gives the structures, bond lengths and charges. The other functionals' energies are single points on those structures, with hybrids only where the slab has a gap. A lower pose or path may exist, and only a few sorts of first reaction were searched. On a layer those were up to three sorts at what is left of the surface, and one attack on the inhibitor.", "known_errors": "Such calculations failed our test of whether they predict a measured selectivity. A kinetic rule, which we fixed beforehand, turned their energies into a call of growth on one surface, on the other, or with no selectivity. It was right for 22 of 50 published cases (44%), where always saying “no selectivity” is right for 25. Of the 25 selective cases it got 6 and had 3 backwards, and it called 9 of the other 25 selective. Where all the functionals agreed it was right for 19 of 38. On 24 further cases it got 11, as does that same guess. This tests the slabs, the energies and that rule together, and says nothing of any one energy's accuracy. The simpler comparisons of rates that are given here weren't tested themselves, and neither they nor the methods' agreement should be read as a forecast of whether or where a film grows. Each surface is one small, ideal patch, which is taken to stay as it is. A rate is that of the most reactive site that was found, however scarce, so a face with few such sites can seem as reactive as one with many. Steps, grain boundaries, dirt, later reactions, the precursor's decomposition in the gas and the growth of nuclei are left out, so a ratio of first steps' rates isn't a film's selectivity. This method's transition states missed our check against measurements: r²SCAN+rVV10 put 18 of 19, mostly of small molecules on silicon and metals, lower against the gas than experiments do, and was off by 0.38 eV on average (76% of their mean size, or 3.7 decades in a rate at 250 °C), and rev-vdW-DF2 by 0.30 eV (59%). A second check judged r²SCAN+rVV10's mean errors by pass marks that we fixed beforehand. Its measurements are mostly of small molecules, and its desorptions mostly of weakly bound ones, near 200 K. The 55 free-energy barriers to desorption from metals were 22% off, mostly too high, which passes, but is no better than guessing one value for all (rev-vdW-DF2 was 30% off, mostly too low, and misses). Without Au and Ag r²SCAN+rVV10's error is 32%, which would miss. The 31 on bare oxides and graphite were 18% off, which passes (rev-vdW-DF2 was 29% off, and misses). The 20 prefactors of desorption were 1.5 decades off, mostly too high, which only just passes, but is no better than guessing one value for all. The 16 free-energy barriers to a first reaction on metals were 26% off, mostly too low, which misses (rev-vdW-DF2 was 26% off, mostly too low, and misses). The 14 free-energy barriers to a layer's decomposition on metals were 51% off, mostly too high, which misses, and is no better than guessing one value for all (rev-vdW-DF2 was 50% off, and misses). The worst was four times too high, in a perfect layer that left its fragments no free site, and 3 more layers gave no value. The 10 chances that a precursor reacts at a collision were 4.2 decades off, too high in 8, which misses, and is no better than guessing one value for all (rev-vdW-DF2 was 4.0 decades off, too high in 8, and misses). About half of those references are our estimates from the dose that saturates a face, whereas the calculation is for its best site. The 12 chances that H₂ or CH₄ reacts at a collision with a metal were 1.6 decades off, too high in 12, which passes (rev-vdW-DF2 was 1.0 decades off, too high in 10, and passes). The 43 full layers' densities were 27% off, which misses. On metals the outcome was right for 42 of 43 molecules that react on heating, and 18 of 27 that leave whole, which misses. Another 5 of its slowest cases hadn't ended. No rate was checked for a precursor of Mo, Ru or Hf, on a native oxide, or for any precursor on a layer. The SiO₂ slab isn't in its lowest form. The values here count from the slab as it was prepared, unless they say otherwise.", "definitions": "Energies are electronic ones, in eV, with no zero-point term. A binding energy, a top and a reaction energy count from the surface and the molecule apart, and are negative where they lie lower. A reaction's top is its highest saddle, or what stands in for one, and its products may lie higher still. Its barrier is that top above the whole molecule's bound state, as it's given. No barrier was searched between that state and the gas or a path's start, so the desorption barrier is taken as the binding's size. A reaction's values are those of the site where its path was followed, and its product may lie lower at another. A table of the fastest reaction's rates takes each method's own fastest at each temperature. But on a layer each reaction's way in from the gas was followed too, and gives the top where it's the harder step. A layer's loss counts from the intact layer, with any co-reactant apart. It's that of one of the better-held molecules, so a weaker one may go sooner, and the last ones later. A method that has no value for it is given r²SCAN+rVV10's in the fates. Those and the uptakes are a freshly dosed layer's, before any co-reactant. A star marks what is bound to the surface, and ·H a molecule or ligand that has taken up a hydrogen.", "rates": {"about": "Rates are by transition-state theory, from each named method's energies on r²SCAN+rVV10's structures, with a value for each temperature. The spread is the range of the methods' logarithms. rev-vdW-DF2 and optB88-vdW are close kin, so their agreement shows little. Gases are ideal, with their translation, rigid rotation, symmetry number and spin. Calculated vibrations are r²SCAN+rVV10's harmonic ones, of the whole molecule and of the surface's light atoms that it engages. A small imaginary one counts as real, and any under 50 cm⁻¹ is raised to that. Estimated vibrations come from a rule of ours, which turns a gas's rigid motions into soft vibrations and is fitted to calculated ones, so their prefactors are only typical ones. On 919 calculated states, most of them outside that fit, it misses the free energy's thermal part by 12% on average (about 13-fold in a rate at 280 °C), and by far more with bulky ligands, so it's shifted to match a like calculated state where there is one. For a bulky precursor that is bonded or reacting on an insulator's layer, that shift instead comes from fits of ours to how tightly its structure is held, made on about 4,000 calculated states. With each face left out in turn, they miss those states' thermal part by 5% on average (about threefold in a rate at 250 °C). They're less sure in the most crowded states, and at a top that is no saddle. On a conductor's layer the same fits are used, and are less sure, since they were made on insulators. They're corrected there by half of their mean miss on the clean face, for that precursor or else for others. Every site is taken to cover 0.2 nm², to match the calculated one, to ignore its neighbours and to trap each molecule that strikes it while it's empty. Desorption follows from that by detailed balance. “At once” marks a constant over kT/h, about 10¹³ s⁻¹, where this theory fails and no spread is given. A reaction's rate is how fast an unreacted site is converted for good, if that were its only reaction. A product can fall back until its by-product leaves, or until a further step uses it up, which is assumed to take a second. Only the time that a site spends unreacted is counted, unless a reaction's note says otherwise, so a rate can exceed that step's. A layer's group that leaves as a molecule counts as lost only once it's in the gas. An H atom that splits off an arriving molecule on a metal is assumed not to return. The rate includes the wait for a molecule, so it can't exceed the collisions, and methods that all reach that limit may still differ on the barrier. Tunnelling, other conformers and a weakly bound molecule's free gliding are left out, so the spread isn't the whole error. These are single steps on an ideal face, and not rates of growth.", "celsius": [150, 250, 350], "pressures_Pa": {"inhibitor": 100, "co-reactant": 100}}, "surfaces": {"Mo(110)": {"is": "bare Mo(110)", "work_function_eV": {"r²SCAN+rVV10": 4.74}}, "SiO₂": {"is": "amorphous SiO₂ with 4.1 OH per nm²", "note": "This is one patch of 1.5 nm² of one glass, whose sites differ from each other and from other patches'. It has strained small rings, and hollows about 5 Å deep.", "slab's_band_edges_from_the_vacuum_eV": {"r²SCAN+rVV10": {"highest_filled": -8.15, "lowest_empty": -1.93}, "HSE06-D3(BJ)": {"highest_filled": -9.09, "lowest_empty": -1.75}}}}, "precursor_on_the_clean_surfaces": {"Mo(110)": {"cell": "1.12 nm², 64 atoms before the gas, 3×3 k-points and 540 eV", "doubts": ["Some of these results are doubtful; see the notes after them."], "whole_molecule": {"held_by": "4 bonds between its Mo and the face's Mo, 10 bonds between its C and the face's Mo and 4 bonds between its O and the face's Mo", "shortest_distances_Å": {"its Mo to the face's Mo": 2.72, "its C to the face's Mo": 2.2, "its O to the face's Mo": 2.12}, "its_most_stretched_bond": "Mo–C, by 48%", "bader_charge_of_the_bound_molecule_e": -2.9, "binding_energy_eV": {"r²SCAN+rVV10": -5.95, "rev-vdW-DF2": -5.33, "optB88-vdW": -4.95, "spread": "1.00 eV (17%)"}, "vibrations": "calculated", "desorption": {"log10_prefactor_per_second_at_250_C": 20.7, "log10_rate_constant_per_second": {"r²SCAN+rVV10": [-52.1, -38.1, -28.7], "rev-vdW-DF2": [-44.7, -32.1, -23.7], "optB88-vdW": [-40.2, -28.5, -20.6], "spread": [11.9, 9.6, 8.1]}}}, "fastest_reaction_by_r²SCAN+rVV10_at_250_C": {"equation": "Mo(cht)(CO)₃ → Mo(cht)(CO)₂* + CO*", "doubts": ["Some of these results are doubtful; see the notes after them."], "sort": "scission of its Mo–CO bond", "lengths_at_its_top_Å": {"Mo–C, parting": 2.58}, "bader_charge_of_the_gas's_atoms_at_its_end_e": -3.26, "reaction_energy_eV": {"r²SCAN+rVV10": -6.26, "rev-vdW-DF2": -5.57, "optB88-vdW": -5.29, "spread": "0.97 eV (15%)"}, "vibrations": "calculated", "notes_on_the_results": {"doubts": ["By r²SCAN+rVV10 at 250 °C its product mostly falls back, so its rate rests on the assumed further step, and would be higher if that is quicker, as when its parts move apart on the metal or one of them desorbs.", "One of its bonds parts where no saddle was located, so its saddle is that of another stage.", "Its reaction energy is that of a lower form of the product, to which no way was calculated."]}}, "notes_on_the_results": {"doubts": ["The bound molecule has a bond far longer than in the gas (Mo–C, by 48%), so it's only loosely called whole. Its binding, and the barriers that count from it, are those of a molecule that has already opened or partly come apart."]}}, "SiO₂": {"cell": "1.45 nm², 101 atoms before the gas, 1×1 k-points and 540 eV", "doubts": ["The loss of its triene wasn't among the sorts that were searched, and might be faster than any that is given."], "whole_molecule": {"held_by": "2 hydrogen bonds between its O and the face's H", "shortest_distances_Å": {"its O to the face's H": 1.8}, "its_most_stretched_bond": "Mo–C, by 3%", "bader_charge_of_the_bound_molecule_e": 0.03, "binding_energy_eV": {"r²SCAN+rVV10": -1.15, "rev-vdW-DF2": -1.04, "optB88-vdW": -1.39, "HSE06-D3(BJ)": -1.27, "ωB97M-V": -1.16, "spread": "0.35 eV (30%)"}, "vibrations": "calculated", "desorption": {"log10_prefactor_per_second_at_250_C": 19.2, "log10_rate_constant_per_second": {"r²SCAN+rVV10": [6.8, 9.2, 10.8], "rev-vdW-DF2": [8.1, 10.3, 11.7], "optB88-vdW": [4.0, 6.9, 8.8], "HSE06-D3(BJ)": [5.3, 8.0, 9.8], "ωB97M-V": [6.7, 9.1, 10.7], "spread": [4.1, 3.4, 2.9]}}}, "fastest_reaction_by_r²SCAN+rVV10_at_250_C": {"equation": "O–H* + Mo(cht)(CO)₃ → O–Mo(CO)₃(cht·H)*", "doubts": ["Some of these results are doubtful; see the notes after them."], "sort": "addition of the face's O–H to its cht ligand and its Mo", "lengths_at_its_top_Å": {"O–H, parting": 1.39, "H–C, forming": 1.4, "Mo–O, forming": 3.32}, "bader_charge_of_the_gas's_atoms_at_its_end_e": 0.75, "reaction_energy_eV": {"r²SCAN+rVV10": -1.12, "rev-vdW-DF2": -1.01, "optB88-vdW": -1.33, "HSE06-D3(BJ)": -1.15, "ωB97M-V": -1.28, "spread": "0.32 eV (29%)"}, "vibrations": "calculated", "log10_prefactor_per_second_at_250_C": 13.8, "notes_on_the_results": {"doubts": ["By r²SCAN+rVV10 at 250 °C its product mostly falls back, so its rate rests on the assumed further step, and would be higher if that is quicker.", "A path with a saddle 0.14 eV lower was passed over, for its poorer product or its other stages."]}}, "other_reactions": [{"equation": "Mo(cht)(CO)₃ → Mo(cht)(CO)₂* + CO", "r²SCAN+rVV10": {"reaction_energy_with_the_by_product_in_the_gas_eV": 0.73}}]}}, "inhibitor_on_the_clean_surfaces": {"Mo(110)": {"cell": "1.12 nm², 64 atoms before the gas, 3×3 k-points and 510 eV", "doubts": ["Some of these results are doubtful; see the notes after them."], "whole_molecule": {"held_by": "2 bonds between its N and the face's Mo, 2 bonds between its Si and the face's Mo and 2 bonds between its C and the face's Mo", "shortest_distances_Å": {"its N to the face's Mo": 2.25, "its Si to the face's Mo": 2.76, "its C to the face's Mo": 2.63}, "its_most_stretched_bond": "Si–N, by 16%", "bader_charge_of_the_bound_molecule_e": -0.75, "binding_energy_eV": {"r²SCAN+rVV10": -1.84, "rev-vdW-DF2": -1.55, "optB88-vdW": -1.46, "spread": "0.38 eV (21%)"}, "vibrations": "calculated", "desorption": {"log10_prefactor_per_second_at_250_C": 21.4, "log10_rate_constant_per_second": {"r²SCAN+rVV10": [-0.8, 3.5, 6.3], "rev-vdW-DF2": [2.6, 6.2, 8.7], "optB88-vdW": [3.7, 7.1, 9.4], "spread": [4.5, 3.6, 3.1]}}}, "fastest_reaction_by_r²SCAN+rVV10_at_250_C": {"equation": "SiMe₂(NMe₂)₂ → C₆H₁₇N₂Si* + H*, by C–H scission", "doubts": ["Some of these results are doubtful; see the notes after them."], "sort": "scission of one of its C–H bonds", "lengths_at_its_top_Å": {"C–H, parting": 1.44}, "bader_charge_of_the_gas's_atoms_at_its_end_e": -1.15, "reaction_energy_eV": {"r²SCAN+rVV10": -2.79, "rev-vdW-DF2": -2.43, "optB88-vdW": -2.37, "spread": "0.42 eV (15%)"}, "vibrations": "calculated and estimated", "log10_prefactor_per_second_at_250_C": 13.2, "notes_on_the_results": {"doubts": ["Its reaction energy is that of a lower form of the product, to which no way was calculated."]}}, "other_reactions": [{"equation": "SiMe₂(NMe₂)₂ → SiMe₂(NMe₂)* + NMe₂*", "doubts": ["Some of these results are doubtful; see the notes after them."], "r²SCAN+rVV10": {"reaction_energy_eV": -2.49}, "notes_on_the_results": {"doubts": ["On its path the molecule comes near its periodic image, so the values include that contact."]}}], "notes_on_the_results": {"doubts": ["The bound molecule comes within 3.0 Å of its periodic image, so its energy includes that contact."]}}, "SiO₂": {"cell": "1.45 nm², 101 atoms before the gas, 1×1 k-points and 540 eV", "whole_molecule": {"held_by": "2 hydrogen bonds between its N and the face's H", "shortest_distances_Å": {"its N to the face's H": 1.6}, "bader_charge_of_the_bound_molecule_e": 0.17, "binding_energy_eV": {"r²SCAN+rVV10": -1.3, "rev-vdW-DF2": -1.23, "optB88-vdW": -1.45, "HSE06-D3(BJ)": -1.28, "ωB97M-V": -1.21, "spread": "0.24 eV (18%)"}, "vibrations": "calculated", "desorption": {"log10_prefactor_per_second_at_250_C": 20.2, "log10_rate_constant_per_second": {"r²SCAN+rVV10": [5.7, 8.5, 10.3], "rev-vdW-DF2": [6.5, 9.1, 10.9], "optB88-vdW": [3.9, 7.0, 9.1], "HSE06-D3(BJ)": [5.9, 8.6, 10.4], "ωB97M-V": [6.7, 9.3, 11.0], "spread": [2.8, 2.3, 1.9]}}}, "fastest_reaction_by_r²SCAN+rVV10_at_250_C": {"equation": "O–H* + SiMe₂(NMe₂)₂ → O–SiMe₂(NMe₂)* + HNMe₂", "sort": "exchange of its NMe₂ with the face's O–H", "lengths_at_its_top_Å": {"O–H, parting": 1.95, "H–N, forming": 1.02, "Si–O, forming": 2.2}, "desorption_barrier_of_the_by_product_eV": {"r²SCAN+rVV10": 0.41, "rev-vdW-DF2": 0.37, "optB88-vdW": 0.54, "HSE06-D3(BJ)": 0.41, "ωB97M-V": 0.45, "spread": "0.17 eV (41%)"}, "vibrations": "calculated", "log10_prefactor_per_second_at_250_C": 11.3}}}, "inhibitor_layers": {"Mo(110)": {"form": "a layer of SiC₆H₁₇N₂ from SiMe₂(NMe₂)₂, held by C–Mo and N–Mo bonds (SiMe₂(NMe₂)₂ → SiC₆H₁₇N₂* + ½ H₂)", "doubts": ["Some of these results are doubtful; see the notes after them."], "molecules_in_the_cell": 3, "molecules_per_nm2": 2.0, "height_Å": 5.6, "bonds_to_the_face": {"C–Mo": {"for_each_molecule": 2.3, "mean_Å": 2.39}, "N–Mo": {"for_each_molecule": 1.7, "mean_Å": 2.5}}, "share_of_the_face_hidden_from_above": 0.94, "widest_opening_from_above_Å": 1.3, "widest_opening_with_one_missing_Å": 5.2, "energy_of_adding_the_first_eV": {"r²SCAN+rVV10": -2.08, "rev-vdW-DF2": -1.85, "optB88-vdW": -1.8, "spread": "0.28 eV (13%)"}, "loss_by_heat": {"equation": "C₆H₁₇N₂Si* → CH₂* + C₅H₁₅N₂Si*", "doubts": ["Only the scission of one of each molecule's Si–C bonds was searched. Its other bonds may part far sooner.", "Some of these results are doubtful; see the notes after them."], "reaction_energy_eV": {"r²SCAN+rVV10": -0.36, "rev-vdW-DF2": -0.3, "optB88-vdW": -0.18, "spread": "0.18 eV (50%)"}, "vibrations": "calculated and estimated", "log10_rate_of_crossing_its_top_per_molecule_per_second": {"r²SCAN+rVV10": [10.2, 10.7, 11.1], "rev-vdW-DF2": [10.7, 11.1, 11.4], "optB88-vdW": [9.7, 10.3, 10.7], "spread": [1.0, 0.8, 0.7]}, "notes_on_the_results": {"doubts": ["By r²SCAN+rVV10 at 250 °C its product mostly falls back, so its rate of crossing is an upper limit on its decomposing by this path.", "In C₆H₁₇N₂Si* → CH₂* + C₅H₁₅N₂Si* nothing was followed to the gas. Its products lie where the path ended, which may be far above their lowest places. So the molecule may decompose nearly as fast as it crosses that top."]}}, "notes_on_the_results": {"doubts": ["The program warned of the cell with 4 molecules (density in vacuum)."]}}, "SiO₂": {"form": "a layer of SiC₄H₁₂N from SiMe₂(NMe₂)₂, held by Si–O bonds, in place of some of the face's H (SiMe₂(NMe₂)₂ + H* → SiC₄H₁₂N* + C₂H₇N)", "molecules_in_the_cell": 3, "molecules_per_nm2": 2.1, "height_Å": 3.8, "bonds_to_the_face": {"Si–O": {"for_each_molecule": 1.0, "mean_Å": 1.68}}, "share_of_the_face_hidden_from_above": 0.74, "widest_opening_from_above_Å": 4.0, "widest_opening_with_one_missing_Å": 6.1, "face's_protons_left_in_the_cell": {"O–H": 3}, "energy_of_adding_the_first_eV": {"r²SCAN+rVV10": -1.47, "rev-vdW-DF2": -1.4, "optB88-vdW": -1.56, "HSE06-D3(BJ)": -1.49, "ωB97M-V": -1.41, "spread": "0.16 eV (11%)"}, "loss_by_heat": {"equation": "C₄H₁₂NOSi* + H* → C₄H₁₃NOSi", "doubts": ["Some of these results are doubtful; see the notes after them."], "reaction_energy_with_the_by_product_in_the_gas_eV": {"r²SCAN+rVV10": 2.52, "rev-vdW-DF2": 2.26, "optB88-vdW": 2.59, "HSE06-D3(BJ)": 2.54, "ωB97M-V": 2.56, "spread": "0.33 eV (13%)"}, "vibrations": "calculated", "log10_rate_per_molecule_per_second": {"r²SCAN+rVV10": [-11.2, -6.6, -3.4], "rev-vdW-DF2": [-9.2, -4.9, -2.0], "optB88-vdW": [-10.5, -5.7, -2.6], "HSE06-D3(BJ)": [-10.9, -6.3, -3.2], "ωB97M-V": [-10.9, -6.3, -3.2], "spread": [2.0, 1.7, 1.4]}, "notes_on_the_results": {"doubts": ["Another proposed path, which might be lower, came to nothing in DFT.", "A path with a saddle 0.22 eV lower was passed over, for its poorer product or its other stages.", "The layer is crowded, in that its weakest molecule gains 0.5 eV less than a lone one in r²SCAN+rVV10. Any one molecule's loss can relieve that, so a fast loss may only thin the layer."]}}, "loss_by_H₂": {"equation": "C₄H₁₂NSi* + H₂ → C₄H₁₃NSi + H*", "doubts": ["Some of these results are doubtful; see the notes after them."], "reaction_energy_with_the_by_product_in_the_gas_eV": {"r²SCAN+rVV10": 1.38, "rev-vdW-DF2": 1.21, "optB88-vdW": 1.52, "HSE06-D3(BJ)": 1.34, "ωB97M-V": 1.49, "spread": "0.31 eV (22%)"}, "vibrations": "calculated", "log10_rate_per_molecule_per_second": {"r²SCAN+rVV10": [-27.7, -21.8, -17.7], "rev-vdW-DF2": [-26.4, -20.7, -16.8], "optB88-vdW": [-27.9, -21.9, -17.8], "HSE06-D3(BJ)": [-27.3, -21.4, -17.4], "ωB97M-V": [-30.0, -23.6, -19.2], "spread": [3.6, 2.9, 2.4]}, "notes_on_the_results": {"doubts": ["The layer is crowded, in that its weakest molecule gains 0.5 eV less than a lone one in r²SCAN+rVV10. Any one molecule's loss can relieve that, so a fast loss may only thin the layer."]}}}}, "precursor_on_a_full_layer": {"Mo(110)": {"note": "These take the layer as given, though r²SCAN+rVV10 doesn't show it to stay at 150 or 250 or 350 °C.", "cell": "1.54 nm², with 166 atoms in the slab and its layer, 2×2 k-points and a cutoff of 540 eV", "whole_molecule": {"held_by": "no bond or hydrogen bond, going by distances", "shortest_distances_Å": {"its O to an inhibitor's H": 2.41}, "height_of_its_Mo_above_the_undisturbed_layer's_highest_heavy_atom_Å": 2.0, "bader_charge_of_the_bound_molecule_e": -0.38, "binding_energy_eV": {"r²SCAN+rVV10": -0.72, "rev-vdW-DF2": -0.59, "optB88-vdW": -0.84, "spread": "0.25 eV (35%)"}, "vibrations": "estimated", "desorption": {"log10_prefactor_per_second_at_250_C": 17.9, "log10_rate_constant_per_second": {"r²SCAN+rVV10": [10.7, 12.1, 13.0], "rev-vdW-DF2": [12.2, "at once", "at once"], "optB88-vdW": [9.2, 10.9, 12.0], "spread": [3.0, null, null]}}}, "other_reactions": [{"equation": "[C₆H₁₇N₂Si]* + Mo(cht)(CO)₃ → [C₆H₁₇N₂Si]Mo(cht)(CO)₂* + CO, where the inhibitor's group is in square brackets", "doubts": ["Some of these results are doubtful; see the notes after them."], "r²SCAN+rVV10": {"reaction_energy_with_the_by_product_in_the_gas_eV": 0.91}, "notes_on_the_results": {"doubts": ["Its saddle wasn't followed down to the reactants and the products."]}}], "notes_on_the_results": {"doubts": ["The whole precursor binds more strongly once it has entered between the inhibitors, which is listed as a reaction."]}}, "SiO₂": {"cell": "1.45 nm², with 152 atoms in the slab and its layer, 1×1 k-points and a cutoff of 540 eV", "whole_molecule": {"held_by": "no bond or hydrogen bond, going by distances", "shortest_distances_Å": {"its H to the face's O": 2.36}, "height_of_its_Mo_above_the_undisturbed_layer's_highest_heavy_atom_Å": 1.5, "bader_charge_of_the_bound_molecule_e": -0.02, "binding_energy_eV": {"r²SCAN+rVV10": -0.84, "rev-vdW-DF2": -0.78, "optB88-vdW": -1.09, "HSE06-D3(BJ)": -0.88, "ωB97M-V": -0.92, "spread": "0.31 eV (37%)"}, "vibrations": "estimated", "desorption": {"log10_prefactor_per_second_at_250_C": 17.9, "log10_rate_constant_per_second": {"r²SCAN+rVV10": [9.2, 10.9, 12.0], "rev-vdW-DF2": [11.6, 12.6], "optB88-vdW": [6.3, 8.5], "HSE06-D3(BJ)": [8.7, 10.5, 11.7], "ωB97M-V": [8.3, 10.2, 11.4]}}}, "other_reactions": [{"equation": "O–H* + Mo(cht)(CO)₃ → O–Mo(CO)₃(cht·H)*", "notes_on_the_results": {"doubts": ["At 250 °C its product mostly falls back."]}}, {"equation": "Mo(cht)(CO)₃ → Mo(cht)(CO)₂* + CO", "doubts": ["Some of these results are doubtful; see the notes after them."], "r²SCAN+rVV10": {"reaction_energy_with_the_by_product_in_the_gas_eV": 1.08}, "notes_on_the_results": {"doubts": ["Its saddle wasn't followed down to the reactants and the products.", "Other bonds changed too, or an inhibitor was pushed up, and the energies include that."]}}]}}, "precursor_on_a_layer_with_one_molecule_missing": {"Mo(110)": {"note": "These take the layer as given, though r²SCAN+rVV10 doesn't show it to stay at 150 or 250 or 350 °C.", "cell": "1.54 nm², with 140 atoms in the slab and its layer, 2×2 k-points and a cutoff of 540 eV", "doubts": ["Some of these results are doubtful; see the notes after them."], "whole_molecule": {"held_by": "bonding of its C to the face's Mo, bonding of its Mo to the face's Mo and bonding of its O to the face's Mo", "shortest_distances_Å": {"its C to the face's Mo": 2.16, "its Mo to the face's Mo": 2.81}, "height_of_its_Mo_above_the_undisturbed_layer's_highest_heavy_atom_Å": -2.3, "bader_charge_of_the_bound_molecule_e": -3.57, "binding_energy_eV": {"r²SCAN+rVV10": -5.84, "rev-vdW-DF2": -5.26, "optB88-vdW": -5.15, "spread": "0.69 eV (12%)"}, "vibrations": "estimated", "desorption": {"log10_prefactor_per_second_at_250_C": 20.8, "log10_rate_constant_per_second": {"r²SCAN+rVV10": [-48.5, -35.3, -26.3], "rev-vdW-DF2": [-41.6, -29.7, -21.6], "optB88-vdW": [-40.3, -28.6, -20.7], "spread": [8.2, 6.7, 5.6]}}}, "reactions": "No further reaction was searched, since in the learned potential the precursor reacts freely with the face itself. The products of scission of its Mo–CO bond didn't keep their bonds as DFT relaxed them.", "notes_on_the_results": {"doubts": ["It counts as whole here, but has taken so much charge from the surface that it has all but reacted."]}}}, "comparison": {"about": "These are calculated steps on ideal slabs, and no forecast of whether or where a film grows, even where the methods agree. A rule that we built on such steps called 22 of 50 published cases of selective deposition rightly (44%), where always saying “no selectivity” gets 25. What follows comes from the same states as the rates above. The precursor's uptake is how often an empty site gains it for at least a second. Where the bound molecule stays that long, every collision is assumed to count, less any that a calculated saddle before that state turns back. Otherwise it's the collisions times the chance of its likeliest reaction that leaves its central atom there. It has a range where a product can fall back or carry that atom off, or where the whole molecule, if it ignored its neighbours, would fill most sites but leaves within a second, as the further step that uses that state up takes a second or no time. Where r²SCAN+rVV10 has a by-product leave within that second, its calculated exit is the further step, and gives no range. By our own criterion the inhibitor stays where a lone molecule takes the layer's form within 100 s at 100 Pa, and then can't return to the gas within a second. A form that loses an H to a metal, or an acidic one to a bare metallic nitride's N or a metal's adsorbed O (whose hop to the metal is assumed), stays instead unless it's over 0.2 eV uphill in free energy, with that H adsorbed or gone as H₂ at 0.1 Pa, and always where we lack the H's energy. The layer is then taken to be complete, unless heat removes one of its molecules, or takes one over the top of a scission on a metal (other than a β hydrogen's), within a second, which may only thin it, and the precursor then has no rate. Nor has it where a form that wouldn't last crosses such a top, or loses one of two fragments other than H, sooner than it returns to the gas. Otherwise, where no form stays the surface is taken to be clean, though a few molecules may still break there, and where only another form does, whose layer wasn't calculated, the precursor has no rate. A layer is full by our own cut-off on what a further molecule gains, and a missing molecule's site is as it was before the inhibitor came. Further bonds, cross-links and reactions of a molecule's leftover ligands are left out, and only a few sorts of loss were searched. A form that has given off a by-product is assumed not to return, though on a hydroxylated oxide it might, by taking a neighbouring OH's proton.", "the_inhibitor's_fate": {"Mo(110)": {"note": "These leave out a possible way of decomposing, which wasn't searched.", "r²SCAN+rVV10": ["thins or decomposes", "thins or decomposes", "thins or decomposes"], "rev-vdW-DF2": ["thins or decomposes", "thins or decomposes", "thins or decomposes"], "optB88-vdW": ["thins or decomposes", "thins or decomposes", "thins or decomposes"]}, "SiO₂": {"r²SCAN+rVV10": ["stays", "stays", "stays"], "rev-vdW-DF2": ["stays", "stays", "stays"], "optB88-vdW": ["stays", "stays", "stays"], "HSE06-D3(BJ)": ["stays", "stays", "stays"], "ωB97M-V": ["stays", "stays", "stays"]}}, "log10_of_the_precursor's_uptake_on_Mo(110)_over_that_on_SiO₂": {"without the inhibitor": {"r²SCAN+rVV10": [6.4, "5.8 to 8.5", "5.7 to 10.0"], "rev-vdW-DF2": ["5.8 to 7.6", "5.8 to 9.6", "5.7 to 11.0"], "optB88-vdW": ["0.0 to 3.7", "2.8 to 6.5", "3.2 to 8.3"], "spread": [6.4, 3.1, 2.7]}}, "at_250_C": {"the inhibitor": "By r²SCAN+rVV10, on Mo(110) the inhibitor thins or decomposes, and on SiO₂ it stays. On Mo(110) heat breaks up a better-held molecule of the layer in very roughly 10^-11 s (C₆H₁₇N₂Si* → CH₂* + C₅H₁₅N₂Si*, -0.4 eV), though its fragments may rejoin. What that leaves can differ from the calculated gap. On SiO₂ one more molecule would still lower the free energy, by up to 0.5 eV, so a real layer may be denser, and may block better. On SiO₂ each of its molecules keeps a reactive group on its Si, whose further reactions are left out.", "without the inhibitor": "By r²SCAN+rVV10, on Mo(110) the precursor binds by 5.9 eV and stays, and is assumed to be taken up at every collision, which is an upper limit, as any barrier on its way in is left out. On Mo(110) its bound state already has a bond far longer than in the gas, and so is partly reacted. On SiO₂ the precursor is taken up by reacting (O–H* + Mo(cht)(CO)₃ → O–Mo(CO)₃(cht·H)*), at about 10^-4 s⁻¹, or at about 10^-2 s⁻¹ if that product, which can fall back, is used up at once. On SiO₂ that reaction may have an easier way than the one that is given, so the rate may be too low. Its calculated uptake is at least tenfold faster on Mo(110) by all 3 methods."}}, "run_times": {"about": "Measured hours of all the calculations that this pair draws on, most of which other records share. A card is a GPU.", "programs": ["dft", "dft", "PET-MAD-S 1.6.0", "simple-dftd3 1.7"], "r²SCAN+rVV10": {"core_hours": 1832.35, "card_hours": 1.32}, "rev-vdW-DF2": {"core_hours": 147.87}, "optB88-vdW": {"core_hours": 146.38}, "HSE06-D3(BJ)": {"core_hours": 10.79, "card_hours": 0.18}, "ωB97M-V": {"core_hours": 30.18, "card_hours": 0.42}, "searches, and other runs": {"core_hours": 584.54, "card_hours": 0.27}}}